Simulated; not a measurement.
{"material": "amorphous Si₇₃C₁₄H₁₃ at 2.281 g/cm³", "nominal_atomic_percent": {"C": 14.0, "H": 13.0, "Si": 73.0}, "how_its_cells_were_made": "Learned potentials (NEPs) cooled 6 melts of about 108 atoms (starting temperature 2700 to 3200 K) at 6.4 to 370 K/ps, at the stated density. Of several coolings of each, the amorphous one of lowest energy was annealed by the learned potential PET-MAD. The amorphous ones were 1 from NEP89 and 5 from the NEP fitted to PBEsol. VASP, in r²SCAN+rVV10 without spin, then relaxed each glass's atoms at 0 K. Springs hindered gas molecules from forming while it was hot. The density is an input. So fast a quench leaves far more dangling bonds than a real film has, and the composition may really crystallise or unmix.", "cells": 6, "density": {"method": "It's an input.", "g_per_cm3": 2.28}, "pressure": {"method": "The static pressure at that density, in r²SCAN+rVV10 by our DFT code.", "known_error": "It was within 1.5 GPa of VASP's in 19 films. It depends on the quench, and isn't a prediction of a deposited film's stress.", "gpa": -1.4}, "thermal_conductivity": {"method": "Calculated by the harmonic theory of Allen and Feldman, in r²SCAN+rVV10 without spin, by our plane-wave PAW DFT code. That relaxed each cell's atoms again at its volume, to 0.003 eV/Å, and found its force constants by perturbation theory, at 500 eV and the k-point (¼, ¼, ¼). They were interpolated to 4×4×4 wavevectors, with the long-ranged forces of the Born charges. Those forces are left out in cells 1, 2, 3, 5 and 6, where the filled and empty levels at that k-point, which may be a defect's, lie within 0.5 eV, and the levels there are smeared by 0.05 eV. A mode's diffusivity sums its couplings to the others by the heat flux, and we gave that sum's delta function a Gaussian's standard deviation of 1.2 meV, which is four spacings of the lower half of the modes. The modes have Bose–Einstein statistics, and the structure is frozen at every temperature. Anharmonicity, the long free paths of sound waves, any electrons' heat and a film's interfaces are left out.", "known_error": "It failed its check, and can read far too low. For 17 films of silicon nitride, silicon and carbon at room temperature, it gave a median 0.7 of the measured value, and 0.4 to 1.0 for eight in ten. It told them apart no better than one constant does. Hydrogenated silicon came out at a third of the measured value, and a bulk diamond-like carbon at under a tenth. Three carbon films read 0.8 to 1.5 at room temperature, and 0.4 to 0.9 at 100 K.", "numerical_tests": "In tests on ten networks' cells, more k-points moved the value at 300 K by 1% or less, and the Born charges' forces by up to 3%. Twice the atoms raised silicon's by 11%. VASP's force constants, with our own sum, agreed within about 1% in one cell.", "cautions": ["Some of these results are doubtful; see the notes after them."], "at_300_k_w_per_m_k": 0.669, "its_standard_error_over_the_cells": 0.01, "by_cell_at_300_k_w_per_m_k": {"1": 0.674, "2": 0.673, "3": 0.69, "4": 0.622, "5": 0.679, "6": 0.673}, "thermal_diffusivity_at_300_k_mm2_per_s": 0.378, "by_temperature_w_per_m_k": {"100 K": 0.372, "150 K": 0.506, "200 K": 0.587, "250 K": 0.637, "300 K": 0.669, "400 K": 0.705, "500 K": 0.723, "600 K": 0.734}, "notes_on_the_results": {"cautions": ["In every cell, halving or doubling the Gaussian changes the value at 100 K by 13 to 17%."]}}, "minimum_thermal_conductivity": {"method": "Cahill and Pohl's formula, for comparison, with the speeds of sound from Voigt's averages of VASP's r²SCAN+rVV10 elastic constants. For those a learned potential proposed how the ions follow a strain.", "known_error": "For 17 films, the value at 300 K was a median 0.75 of the measured one, and 0.55 to 1.5 for eight in ten. It told them apart no better than one constant does.", "longitudinal_and_transverse_speeds_km_per_s": [7.75, 4.62], "at_300_k_w_per_m_k": 1.2, "at_high_temperature_w_per_m_k": 1.5}, "thermodynamics": {"method": "Our harmonic sums over the same r²SCAN+rVV10 modes of our DFT code, at constant volume.", "known_error": "They weren't checked against measurements. They leave out anharmonicity, expansion, the glass transition and the configurational entropy.", "heat_capacity_j_per_g_k": {"100 K": 0.272, "150 K": 0.448, "200 K": 0.59, "250 K": 0.697, "300 K": 0.776, "400 K": 0.88, "500 K": 0.941, "600 K": 0.981}, "vibrational_entropy_at_300_k_j_per_k_and_mole_of_atoms": 16.0, "zero_point_energy_mev_per_atom": 88.9}, "vibrations": {"method": "Our sums over the same harmonic r²SCAN+rVV10 modes and Allen–Feldman diffusivities of our DFT code, with the cells pooled. A participation ratio is 1 where all atoms share a mode's energy equally.", "known_error": "They weren't checked against measurements. In four cells of various glasses, VASP's wavenumbers agreed within about 5 cm⁻¹ (root mean square). So small a cell describes the lowest band poorly, and overstates a localised mode's participation ratio.", "columns": ["per cent of the modes", "their mean diffusivity in mm²/s", "per cent of the conductivity at 300 K", "their mean participation ratio at Γ", "per cent of the infrared intensity at Γ, by the Born charges of cell 4"], "by_wavenumber_per_cm": {"0 to 200": [21.1, 0.69, 53.8, 0.39, 1.6], "200 to 400": [28.7, 0.395, 36.6, 0.4, 3.6], "400 to 600": [27.3, 0.122, 8.7, 0.25, 15.8], "600 to 800": [13.7, 0.036, 0.8, 0.07, 50.3], "800 to 1000": [4.6, 0.016, 0.1, 0.04, 15.4], "1000 to 1200": [0.2, 0.002, 0.0, 0.02, 0.0], "1200 to 1400": [0.1, 0.0, 0.0, 0.01, 0.0], "1400 to 1600": [0.2, 0.0, 0.0, 0.01, 0.0], "1800 to 2000": [0.4, 0.001, 0.0, 0.01, 4.5], "2000 to 2200": [3.4, 0.003, 0.0, 0.01, 8.4], "2200 to 2400": [0.2, 0.001, 0.0, 0.01, 0.2], "2800 to 3000": [0.2, 0.0, 0.0, 0.01, 0.0], "3000 to 3200": [0.1, 0.0, 0.0, 0.01, 0.0]}}, "run_times": ["r²SCAN+rVV10 relaxation, perturbation theory and Allen–Feldman sums in our DFT code, 5 runs (107 to 110 atoms): 541 to 1,432 s each on 16 vCPUs (AMD EPYC).", "r²SCAN+rVV10 relaxation, perturbation theory with a field and Allen–Feldman sums in our DFT code (108 atoms): 780 s on 16 vCPUs (AMD EPYC)."]}